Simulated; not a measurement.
{"formula": "Nb5Ga2Ge", "space_group": "I4/mcm", "property": "relaxed structure and formation energy", "method": {"name": "r²SCAN", "program": "dft", "known_error": "On alloys and other crystals with few anions or none in our tests, it missed measured formation enthalpies by 0.05 eV per atom and volumes by 1.5% on average. Its competing phases and elements may have used any of our builds. Put on one zero, their energies agreed within 0.13 meV per atom in nine of ten, but about one magnetic run in fifty ended in another state."}, "notes": ["A learned potential took the relaxation's first steps, and DFT finished it. No distortion of lower symmetry was looked for, except any that an order of spins or orbitals brings, so the crystal may be unstable against one.", "The hull is built from a list of measured and predicted phases of these elements, in the same method. Most of those were relaxed by a learned potential and then loosely by DFT, which in a few left the potential's cell as it was.", "In our tests the cohesive energies of 22 transition metals missed by 0.4 eV per atom on average, and a compound carries its elements' errors in proportion.", "The states at the Fermi level are averaged over about 0.1 eV.", "A label such as Nb1 counts that element's sites, in the structure's order.", "The formation energy is relative to bcc Nb, α-Ga and diamond Ge.", "Our list of phases has no other structure of this formula, so none was compared."], "structure": {"cell": {"a": 6.727, "c": 11.909}, "sites": [["Nb", "4c", 0, 0, 0], ["Nb", "16l", 0.1647, 0.6647, 0.1538], ["Ga", "8h", 0.3682, 0.8682, 0], ["Ge", "4a", 0, 0, 0.25]], "relaxed_in": "r²SCAN", "before_relaxation": {"source": "a calculated one from the Alexandria database", "space_group": "I4/mcm", "cell": {"a": 6.765, "c": 11.973}, "sites": [["Nb", "4c", 0, 0, 0], ["Nb", "16l", 0.1641, 0.6641, 0.1542], ["Ga", "8h", 0.3675, 0.8675, 0], ["Ge", "4a", 0, 0, 0.25]]}}, "values": {"formation_energy_eV_per_atom": -0.477, "energy_above_hull_meV_per_atom": 0, "cohesive_energy_eV_per_atom": 5.69, "band_gap_eV": 0.0, "states_at_fermi_level_per_eV_per_atom": 0.43, "unenhanced_sommerfeld_coefficient_mJ_per_K2_per_mol_of_atoms": 1.02, "density_g_per_cm3": 8.34, "volume_Å3_per_atom": 16.84, "magnetic_order": "none", "dimensions_of_bonding": 3, "is_polar": false, "nearest_neighbours_Å": {"Ga–Ga": 2.51, "Nb–Ga": 2.63, "Nb–Ge": 2.76}, "neighbours": {"Nb1": "4 Ga at 2.63 Å, 2 Ge at 2.98 Å and 8 Nb at 3.11 Å", "Nb2": "3 Ga (1 at 2.67 and 2 at 2.72 Å), 2 Ge at 2.76 Å and 10 Nb at 2.81 to 3.55 Å", "Ga": "1 Ga at 2.51 Å and 8 Nb (2 at 2.63, 2 at 2.67 and 4 at 2.72 Å)", "Ge": "10 Nb (8 at 2.76 and 2 at 2.98 Å)"}, "shortest_distances_of_other_pairs_Å": {"Ga–Ge": 3.97}, "lowest_mixture_of_other_formulas": [{"formula": "Nb3Ga2", "space_group": "P4/mbm", "share_of_atoms": 0.625, "formation_energy_eV_per_atom": -0.449, "structure_is_from": "the Materials Project"}, {"formula": "Nb2Ge", "space_group": "Pnma", "share_of_atoms": 0.375, "formation_energy_eV_per_atom": -0.511, "structure_is_from": "Alexandria"}], "energy_above_that_mixture_meV_per_atom": -5}, "notes_on_the_results": {"notes": ["The relaxed crystal is itself among the listed phases, one from Alexandria.", "No lower state came from starting with parallel spins."]}, "run_times": {"relaxation_and_ground_state": ["The learned potential PET-MAD, first guess at the structure, which DFT may not use (16 atoms): 17 s on 4 vCPUs (AMD EPYC).", "r²SCAN single point, 4 runs (16 atoms): from 8 s (32 k-points, spin-polarised) to 14 s (147 k-points, spin-polarised, light settings) on 4 vCPUs (AMD EPYC), summing to 43 s.", "r²SCAN single point (16 atoms, 432 k-points): 9 s on 16 vCPUs (Intel Xeon).", "r²SCAN relaxation (16 atoms, 144 k-points, 6 steps): 14 s on 16 vCPUs (Intel Xeon).", "r²SCAN single point with band energies (16 atoms, 200 k-points, bands at 90 k-points): 17 s on 16 vCPUs (Intel Xeon).", "Together these used 15 vCPU-minutes."]}}